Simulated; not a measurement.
{"formula": "GaSe2", "space_group": "P1", "property": "band gap under pressure", "method": {"name": "r²SCAN+rVV10, from cells of slightly less and more volume with the shape and atoms relaxed, at 0 K", "program": "dft", "known_error": "In our tests of r²SCAN on nine mostly stiff crystals without moments, the gap's dE/d ln V was on average 1.0 eV from the measured one and its dE/dP 7 meV per GPa, though a soft crystal's error per GPa can be many times that."}, "caution": "The crystal's structure or ground state is in some doubt; see the notes after the results.", "structure": {"cell": {"a": 3.849, "b": 6.041, "c": 6.901, "alpha": 69.54, "beta": 87.06, "gamma": 81.91}, "sites": [["Ga", "1a", 0, 0, 0], ["Ga", "1a", 0.324, 0.582, 0.739], ["Se", "1a", 0.1234, 0.9949, 0.6667], ["Se", "1a", 0.4014, 0.4863, 0.4292], ["Se", "1a", 0.4973, 0.8919, 0.2387], ["Se", "1a", 0.8427, 0.4184, 0.9709]], "relaxed_in": "r²SCAN+rVV10", "starting_structure": "a calculated one from the Alexandria database"}, "values": {"gap_slope_with_pressure_meV_per_GPa": 63.4, "gap_slope_with_log_volume_eV": -1.46, "least_direct_gap_slope_with_log_volume_eV": -1.67, "hydrostatic_bulk_modulus_GPa": 23.0}, "ground_state": {"method": "r²SCAN+rVV10", "program": "dft", "energy_above_hull_meV_per_atom": 82, "band_gap_eV": 1.05, "magnetic_order": "none"}, "notes_on_the_results": {"notes": ["With 2% less and more volume (steps of 0.02 in ln V), and the shape and atoms relaxed, the pressure changes by +0.50 and −0.42 GPa, which is a bulk modulus of 23.0 GPa. Each 1% of volume changes a by 0.19%, b by 0.49% and c by 0.50%, and the angles too.", "The r²SCAN+rVV10 gap changes by +28 meV when squeezed and by −30 meV when stretched, so dE/d ln V is −1.46 eV and dE/dP is 63.4 meV per GPa.", "The least direct gap changes by +33 meV when squeezed and by −34 meV when stretched, so its dE/d ln V is −1.67 eV and its dE/dP is 72.4 meV per GPa.", "The remaining notes are on the crystal's structure and ground state.", "At its size, the gap in r²SCAN+rVV10 is typically 20 to 40% too narrow, by our tests, and can be under half the real one."]}, "run_times": {"this_property": ["r²SCAN+rVV10 relaxation in a fixed cell, 9 runs (6 atoms, 280 k-points): from 22 s (4 steps) to 58 s (6 steps) on 16 vCPUs (AMD EPYC), summing to 5.9 min.", "r²SCAN+rVV10 single point with band energies, 3 runs (6 atoms, 72 k-points, bands at 116 k-points): 26 to 28 s each on 4 vCPUs (AMD EPYC), summing to 80 s.", "Together these used 99 vCPU-minutes."]}}